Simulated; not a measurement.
{"formula": "CaCoGa3", "space_group": "I4mm", "property": "Bader charges", "method": {"name": "r²SCAN, with Bader's analysis of the density", "program": "our DFT code", "known_error": "In our tests on over 100 crystals, our DFT code's and VASP's mean charges of an element differed by 0.01 e in the median, and by about 0.3 e at most, in perchlorates, where our DFT code's match a calculation with all the electrons."}, "notes": ["Sites are numbered by element in the order of the structure's list, and are given only where an element's atoms differ by 0.05 e or more.", "A Bader charge is not an oxidation state: in a salt it's usually smaller, and in an alloy it also counts how the atoms share the space.", "Our own script averages the atoms' charges, and gives any maximum of the density on a bond between two like atoms of a non-metal or metalloid to those atoms.", "Electrons between the atoms, as in an electride, count as an atom's unless the density has a maximum there.", "The remaining notes are on the crystal's structure and ground state.", "r²SCAN puts the magnetic metals Cr, Fe and Co too low in energy beside many of their compounds, so one that has been made can seem unstable, most of all where that element is among its competing phases."], "caution": "The crystal's structure or ground state is in some doubt; see the notes after the results.", "values": {"mean_charges_e": {"Ca": 1.39, "Co": -0.63, "Ga": -0.25}, "charges_of_unlike_sites_e": {"Ga1": -0.51, "Ga2": -0.13}, "mean_basin_volumes_Å3": {"Ca": 13.8, "Co": 17.1, "Ga": 19.8}}, "structure": {"cell": {"a": 4.196, "c": 10.244}, "sites": [["Ca", "2a", 0, 0, 0], ["Co", "2a", 0, 0, 0.3681], ["Ga", "2a", 0, 0, 0.5941], ["Ga", "4b", 0, 0.5, 0.2607]], "relaxed_in": "r²SCAN", "starting_structure": "a calculated one from the Alexandria database"}, "ground_state": {"method": "r²SCAN", "program": "our DFT code", "energy_above_hull_meV_per_atom": 132, "magnetic_order": "antiferromagnetic"}, "notes_on_the_results": {"notes": ["The remaining notes are on the crystal's structure and ground state.", "DFT often gives a metal weak moments that the real one lacks, so this one's may not be real."]}, "run_times": {"this_property": ["Our DFT code, r²SCAN single point with Bader charges (10 atoms, 576 k-points, spin-polarised): 1.9 min on 16 vCPUs (Intel Xeon)."]}}